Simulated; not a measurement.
{"formula": "LaZrNbN3", "space_group": "P2_1/m", "property": "electric field gradients and quadrupole couplings", "method": {"name": "r²SCAN", "program": "dft", "known_error": "In our tests on 74 crystals, 83 quadrupole couplings of various elements lay typically 10% from the measured ones, and within 25% four times in five, though small ones can be far off."}, "notes": ["The gradients are for atoms at rest. Vzz is the tensor's principal value of largest size. A coupling is the size of eQVzz/h, for the isotope's tabulated quadrupole moment Q (Stone, IAEA, INDC(NDS)-0833, 2021). A site's number counts its element's sites in the structure's order."], "caution": "Some of these results are doubtful; see the notes after them.", "structure": {"cell": {"a": 5.788, "b": 3.328, "c": 8.59, "beta": 103.38}, "sites": [["La", "2e", 0.1444, 0.25, 0.1915], ["Zr", "2e", 0.732, 0.25, 0.4504], ["Nb", "2e", 0.3798, 0.25, 0.8637], ["N", "2e", 0.0665, 0.25, 0.6536], ["N", "2e", 0.5334, 0.25, 0.6505], ["N", "2e", 0.7363, 0.25, 0.0152]], "relaxed_in": "r²SCAN", "starting_structure": "a calculated one from the Alexandria database"}, "values": {"sites": {"La": {"Vzz_1e21_V_per_m2": -9.1, "asymmetry": 0.39, "isotope": "139La", "quadrupole_coupling_size_MHz": 45.3, "highest_NQR_line_MHz": 9.57}, "Zr": {"Vzz_1e21_V_per_m2": -4.61, "asymmetry": 0.46, "isotope": "91Zr", "quadrupole_coupling_size_MHz": 19.6, "highest_NQR_line_MHz": 5.66}, "Nb": {"Vzz_1e21_V_per_m2": 1.58, "asymmetry": 0.8, "Vzz_axis": "along b", "isotope": "93Nb", "quadrupole_coupling_size_MHz": 12.3, "highest_NQR_line_MHz": 1.93}, "N1": {"Vzz_1e21_V_per_m2": -1.02, "asymmetry": 0.13, "isotope": "14N", "quadrupole_coupling_size_MHz": 0.503, "highest_NQR_line_MHz": 0.394}, "N2": {"Vzz_1e21_V_per_m2": -1.07, "asymmetry": 0.75, "isotope": "14N", "quadrupole_coupling_size_MHz": 0.529, "highest_NQR_line_MHz": 0.496}, "N3": {"Vzz_1e21_V_per_m2": -0.81, "asymmetry": 0.1, "isotope": "14N", "quadrupole_coupling_size_MHz": 0.401, "highest_NQR_line_MHz": 0.311}}}, "ground_state": {"method": "r²SCAN", "program": "dft", "energy_above_hull_meV_per_atom": 18, "magnetic_order": "none"}, "notes_on_the_results": {"notes": ["By Löwdin's projections, Nb's d orbitals hold 3.87 electrons, and dxy + dx²−y² − (dxz + dyz)/2 − dz² is −0.15, with z along the axis of Vzz. These counts move charge from anions to cations, so they compare only between sites with like neighbours, and to about 0.03 electron. A positive imbalance makes Vzz more positive, but uneven p orbitals, which aren't counted, often outweigh it.", "At La, Zr, N1, N2 and N3, a coarser mesh of k-points may change the gradient by up to a quarter, or by 0.04 × 10²¹ V/m² where it is small.", "Where the asymmetry is near 1, Vzz's sign and axis say little."]}, "run_times": {"this_property": ["r²SCAN single point with electric field gradients, 2 runs (12 atoms): 14 s (560 k-points) and 18 s (1,144 k-points) on 16 vCPUs (AMD EPYC).", "r²SCAN single point (12 atoms, 560 k-points): 16 s on 16 vCPUs (AMD EPYC).", "Together these used 13 vCPU-minutes."]}}